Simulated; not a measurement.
{"formula": "LaBiS3", "space_group": "P2_1/m", "property": "relaxed structure and formation energy", "method": {"name": "r²SCAN+rVV10", "program": "dft"}, "notes": ["A learned potential took the relaxation's first steps, and DFT finished it. No distortion of lower symmetry was looked for, except any that an order of spins or orbitals brings, so the crystal may be unstable against one.", "The values with spin–orbit coupling rest on a further run, with no atom moved. All the others leave it out. In our tests on four compounds of Pb, formation energies lay 0.12 eV per atom below measured enthalpies on average without the coupling, and 0.03 below with it.", "The hull is built from a list of measured and predicted phases of these elements, in the same method. Most of those were relaxed by a learned potential and then loosely by DFT, which in a few left the potential's cell as it was.", "Without spin–orbit coupling, which lowers free atoms of Tl, Pb, Bi and Po, the cohesive energy is too high.", "A label such as La1 counts that element's sites, in the structure's order.", "The formation energy is relative to double hcp La, rhombohedral Bi and orthorhombic S₈.", "Without spin–orbit coupling, the gap in r²SCAN+rVV10 of a compound of Pb, Bi or Po can be far wider than the real one, as it is in PbTe and Bi₂Te₃.", "With spin–orbit coupling a gap in r²SCAN+rVV10 is usually too narrow, so it needn't be nearer the real one than the gap without."], "caution": "Some of these results are doubtful; see the notes after them.", "values": {"formation_energy_eV_per_atom": -1.506, "energy_above_hull_meV_per_atom": 0, "cohesive_energy_eV_per_atom": 4.71, "band_gap_eV": 1.5, "gap_is_direct": false, "least_direct_gap_eV": 1.57, "density_g_per_cm3": 5.96, "volume_Å3_per_atom": 24.73, "magnetic_order": "none", "formation_energy_with_spin_orbit_eV_per_atom": -1.44, "band_gap_with_spin_orbit_eV": 1.13, "least_direct_gap_with_spin_orbit_eV": 1.17, "dimensions_of_bonding": 3, "is_polar": false, "nearest_neighbours_Å": {"Bi–S": 2.69, "La–S": 2.88}, "neighbours": {"La1, La2 and La4": "8 S at 2.88 to 3.42 Å", "La3": "8 S at 2.96 to 3.06 Å", "Bi1 and Bi3": "6 S at 2.69 to 2.97 Å [BiS₆ octahedron, uneven bonds, angles 82 to 105°]", "Bi2": "7 S at 2.71 to 3.27 Å", "Bi4": "7 S at 2.70 to 3.20 Å", "S1 and S3": "2 Bi at 2.71 to 2.78 Å and 2 La at 2.88 to 3.00 Å", "S2, S9 and S10": "1 Bi at 2.71 to 2.77 Å and 4 La at 2.96 to 3.10 Å", "S4": "4 Bi (2 at 2.70, 1 at 3.03 and 1 at 3.27 Å, the nearest two 97° apart) and 1 La at 3.34 Å", "S5": "2 Bi at 2.69 Å (97° apart) and 3 La (1 at 2.99, 1 at 3.27 and 1 at 3.42 Å)", "S6": "4 La at 2.96 Å and 1 Bi at 3.20 Å", "S7": "3 Bi (1 at 2.78 and 2 at 2.97 Å) and 2 La at 2.95 Å", "S8": "4 Bi (2 at 2.77 and 2 at 3.09 Å) and 1 La at 3.03 Å", "S11": "3 Bi (1 at 2.89 and 2 at 2.96 Å) and 2 La at 2.91 Å", "S12": "3 La (1 at 2.91 and 2 at 3.03 Å) and 2 Bi at 2.93 Å"}, "shortest_distances_of_other_pairs_Å": {"Bi–Bi": 3.97}, "lowest_mixture_of_other_formulas": [{"formula": "LaBi3S6", "space_group": "P2_1/m", "share_of_atoms": 0.667, "formation_energy_eV_per_atom": -0.977, "structure_is_from": "OQMD"}, {"formula": "La2S3", "space_group": "Pnma", "share_of_atoms": 0.333, "formation_energy_eV_per_atom": -2.538, "structure_is_from": "the Materials Project"}], "energy_above_that_mixture_meV_per_atom": -9}, "structure": {"cell": {"a": 11.277, "b": 4.037, "c": 22.268, "beta": 102.66}, "sites": [["La", "2e", 0.0904, 0.25, 0.3647], ["La", "2e", 0.1973, 0.25, 0.036], ["La", "2e", 0.3106, 0.25, 0.233], ["La", "2e", 0.6901, 0.25, 0.2635], ["Bi", "2e", 0.0288, 0.25, 0.851], ["Bi", "2e", 0.1738, 0.25, 0.5558], ["Bi", "2e", 0.4444, 0.25, 0.9163], ["Bi", "2e", 0.5339, 0.25, 0.5877], ["S", "2e", 0.0433, 0.25, 0.2305], ["S", "2e", 0.1225, 0.25, 0.6689], ["S", "2e", 0.2534, 0.25, 0.8184], ["S", "2e", 0.3611, 0.25, 0.4625], ["S", "2e", 0.4574, 0.25, 0.1361], ["S", "2e", 0.4967, 0.25, 0.7261], ["S", "2e", 0.6535, 0.25, 0.0096], ["S", "2e", 0.6645, 0.25, 0.3962], ["S", "2e", 0.7509, 0.25, 0.6753], ["S", "2e", 0.7911, 0.25, 0.8633], ["S", "2e", 0.9131, 0.25, 0.5414], ["S", "2e", 0.9481, 0.25, 0.0518]], "relaxed_in": "r²SCAN+rVV10", "before_relaxation": {"source": "a guess, made by putting other elements into another crystal's structure, and relaxing or resizing it with learned potentials", "space_group": "P2_1/m", "cell": {"a": 11.345, "b": 4.054, "c": 22.406, "beta": 102.46}, "sites": [["La", "2e", 0.0892, 0.25, 0.3653], ["La", "2e", 0.1978, 0.25, 0.0362], ["La", "2e", 0.3099, 0.25, 0.2319], ["La", "2e", 0.6889, 0.25, 0.2634], ["Bi", "2e", 0.0286, 0.25, 0.851], ["Bi", "2e", 0.1747, 0.25, 0.5566], ["Bi", "2e", 0.4439, 0.25, 0.9163], ["Bi", "2e", 0.5399, 0.25, 0.5899], ["S", "2e", 0.0439, 0.25, 0.2303], ["S", "2e", 0.123, 0.25, 0.6689], ["S", "2e", 0.2541, 0.25, 0.818], ["S", "2e", 0.36, 0.25, 0.4617], ["S", "2e", 0.4564, 0.25, 0.135], ["S", "2e", 0.4982, 0.25, 0.7273], ["S", "2e", 0.653, 0.25, 0.0091], ["S", "2e", 0.6648, 0.25, 0.3957], ["S", "2e", 0.7525, 0.25, 0.6758], ["S", "2e", 0.7917, 0.25, 0.8639], ["S", "2e", 0.9129, 0.25, 0.5413], ["S", "2e", 0.9485, 0.25, 0.0524]]}}, "notes_on_the_results": {"notes": ["Through its 8 S, each La shares faces with 3 to 5 La and 0 to 1 Bi, edges with 0 to 2 La and 4 to 6 Bi, and corners with 3 to 6 La and 2 to 5 Bi. Through its 6 to 7 S, each Bi shares faces with 0 to 1 La and 0 to 1 Bi, edges with 4 to 6 La and 2 to 4 Bi, and corners with 1 to 6 La and 1 to 4 Bi.", "Learned potentials relaxed some other structures of this formula and put them higher, and DFT didn't calculate them, so one may still be lower.", "The relaxed crystal is itself among the listed phases, one built by analogy with a form of LaTmS₃.", "No moments survive from a start with parallel spins.", "The band gap is indirect, from the zone-boundary point k = (0.5, 0, 0) to Γ. At their nearest, the two edges' k-points lie 0.29 Å⁻¹ apart. The least direct gap lies at a point near k = (0.22, 0, −0.22). Here k is in the reciprocal axes of the conventional cell.", "Its band edges weren't searched for again with spin–orbit coupling, so its gap with that may be too wide."], "on_the_method": {"known_error": "On compounds with a large volume per atom in our tests, it missed measured formation enthalpies by 0.06 eV per atom and volumes by 1.7% on average. Its competing phases and elements may have used any of our builds. Put on one zero, their energies agreed within 0.13 meV per atom in nine of ten, but about one magnetic run in fifty ended in another state."}}, "run_times": {"relaxation_and_ground_state": ["The learned potential PET-MAD, first guess at the structure, which DFT may not use (40 atoms): 18 s on 4 vCPUs (AMD EPYC).", "r²SCAN+rVV10 single point, 3 runs (40 atoms): from 10 s (8 k-points) to 17 s (48 k-points) on 16 vCPUs (AMD EPYC), summing to 42 s.", "r²SCAN+rVV10 relaxation (40 atoms, 10 k-points, 8 steps): 28 s on 16 vCPUs (AMD EPYC).", "r²SCAN+rVV10 single point with band energies, 2 runs (40 atoms, 10 k-points): 39 s (bands at 43 k-points) and 42 s (bands at 27 k-points) on 16 vCPUs.", "r²SCAN+rVV10+SOC single point with band energies (40 atoms, 8 k-points, bands at 13 k-points): 60 s on 16 vCPUs (AMD EPYC).", "Together these used 57 vCPU-minutes."]}}